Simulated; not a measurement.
{"formula": "ScGa2", "space_group": "Imma", "property": "phonon spectrum", "method": {"name": "harmonic phonons by finite displacements in r²SCAN", "program": "The DFT code for the forces and phonopy 4.13 for the interpolation, with our own scripts for the force constants and sums", "known_error": "In our tests on crystals that r²SCAN makes metals without moments, the entropy at 298 K was typically 2% from the measured one and at worst 13% too low (13 crystals), the highest optical frequency at Γ, without any longitudinal shift, typically 4% and at worst 14% (14), and the zone's boundary wasn't tested."}, "notes": ["The force constants are from frozen waves at 12 distinct wavevectors, on a superlattice that is at least 15 Å across.", "The electrons are smeared by 0.15 eV, which weakens any anomaly that comes from the Fermi surface.", "The sums over the modes are given whether or not the crystal survives to each temperature, and leave out anharmonicity, thermal expansion and the electrons' part.", "The k-points can move a metal's low modes far: in our tests a denser mesh raised one by half in one metal, and made a large imaginary one real in another.", "An instability that the Fermi surface causes between the calculated wavevectors could be missed, as could a weak one to a uniform strain.", "The Debye temperature is that of a Debye spectrum with the same mean frequency, and can lie far from the usual one, which rests on the sound waves.", "The dispersion's lines are in the reciprocal axes of the conventional cell, and run from Γ up to the wave that doubles the primitive cell. A point with * is interpolated, which is least sure for the lowest branches, and can make a real mode imaginary.", "Wavevectors q are in the reciprocal axes of the conventional cell."], "caution": "The crystal's structure or ground state is in some doubt; see the notes after the results.", "values": {"has_imaginary_modes": false, "highest_frequency_cm-1": 258, "optical_frequencies_at_gamma_cm-1": [85, 98, 112, 134, 157, 162, 186, 199, 202, 202, 213, 229, 234, 239, 239], "frequencies_at_zone_boundary_cm-1": {"q = (0, 0, 1)": [66, 97, 101, 105, 105, 128, 167, 167, 174, 177, 181, 186, 196, 209, 215, 234, 239, 252], "q = (0, 1/2, 1/2)": [74, 80, 91, 93, 98, 121, 136, 141, 173, 182, 191, 195, 203, 210, 223, 229, 240, 241], "q = (1/2, 0, 1/2)": [74, 84, 97, 105, 116, 127, 142, 148, 165, 183, 186, 203, 204, 210, 218, 231, 242, 244], "q = (1/2, 1/2, 0)": [78, 78, 100, 100, 130, 130, 141, 141, 168, 168, 187, 187, 209, 209, 227, 227, 244, 244]}, "dispersion_cm-1": {"(ζ, 0, 0)": {"ζ = 0": [0, 0, 0, 85, 98, 112, 134, 157, 162, 186, 199, 202, 202, 213, 229, 234, 239, 239], "ζ = 1/4*": [56, 69, 88, 96, 107, 123, 132, 157, 164, 169, 175, 199, 202, 204, 211, 238, 240, 257], "ζ = 1/2": [80, 80, 98, 99, 119, 123, 143, 144, 155, 186, 197, 199, 201, 210, 220, 230, 239, 249], "ζ = 3/4*": [75, 93, 98, 99, 124, 128, 138, 146, 162, 185, 199, 206, 208, 211, 219, 232, 232, 246], "ζ = 1": [66, 97, 101, 105, 105, 128, 167, 167, 174, 177, 181, 186, 196, 209, 215, 234, 239, 252]}, "(0, ζ, 0)": {"ζ = 0": [0, 0, 0, 85, 98, 112, 134, 157, 162, 186, 199, 202, 202, 213, 229, 234, 239, 239], "ζ = 1/4*": [42, 43, 59, 88, 98, 117, 132, 158, 162, 186, 190, 195, 200, 215, 228, 234, 237, 239], "ζ = 1/2": [70, 77, 95, 96, 100, 128, 132, 160, 164, 176, 184, 185, 198, 218, 225, 231, 235, 245], "ζ = 3/4*": [73, 95, 102, 102, 102, 127, 159, 167, 168, 169, 181, 184, 196, 215, 217, 234, 237, 250], "ζ = 1": [66, 97, 101, 105, 105, 128, 167, 167, 174, 177, 181, 186, 196, 209, 215, 234, 239, 252]}, "(0, 0, ζ)": {"ζ = 0": [0, 0, 0, 85, 98, 112, 134, 157, 162, 186, 199, 202, 202, 213, 229, 234, 239, 239], "ζ = 1/4*": [33, 34, 47, 85, 98, 117, 135, 137, 179, 186, 194, 202, 204, 214, 226, 234, 241, 241], "ζ = 1/2": [58, 63, 88, 96, 98, 114, 123, 148, 184, 184, 193, 202, 204, 216, 216, 233, 242, 246], "ζ = 3/4*": [65, 88, 96, 102, 106, 126, 140, 163, 172, 177, 196, 199, 201, 203, 217, 234, 241, 250], "ζ = 1": [66, 97, 101, 105, 105, 128, 167, 167, 174, 177, 181, 186, 196, 209, 215, 234, 239, 252]}}, "density_of_states": {"bin_width_cm-1": 20, "percent_of_modes": [0, 0, 1, 7, 11, 7, 12, 6, 10, 13, 13, 12, 8]}, "mean_frequency_cm-1": 163, "mean_frequency_by_element_cm-1": {"Sc": 188, "Ga": 151}, "debye_temperature_of_the_mean_frequency_K": 314, "widest_gap_cm-1": 0, "zero_point_energy_meV_per_atom": 30.4, "vibrational_free_energy_meV_per_atom": {"50 K": 30, "100 K": 27, "200 K": 8, "298 K": -22, "600 K": -155, "1000 K": -392}, "vibrational_entropy_J_per_K_mol_atoms": {"50 K": 2.9, "100 K": 10.8, "200 K": 24.2, "298 K": 33.4, "600 K": 50.3, "1000 K": 62.9}, "isochoric_heat_capacity_J_per_K_mol_atoms": {"50 K": 6.8, "100 K": 16.0, "200 K": 22.0, "298 K": 23.6, "600 K": 24.6, "1000 K": 24.8}, "isochoric_specific_heat_at_298_K_J_per_g_K": 0.383, "mean_on_site_force_constant_N_per_m": {"Sc": 98, "Ga": 108}, "rms_displacement_along_one_axis_at_298_K_Å": {"Sc": 0.081, "Ga": 0.09}, "rms_displacement_along_one_axis_at_0_K_Å": {"Sc": 0.046, "Ga": 0.044}, "rms_displacement_by_axis_at_298_K_Å": {"Sc": {"a": 0.084, "b": 0.073, "c": 0.086}, "Ga": {"a": 0.081, "b": 0.099, "c": 0.089}}}, "structure": {"cell": {"a": 4.086, "b": 6.6, "c": 7.868}, "sites": [["Sc", "4e", 0, 0.25, 0.0596], ["Ga", "8h", 0, 0.0466, 0.6588]], "relaxed_in": "r²SCAN", "starting_structure": "a measured one from the Crystallography Open Database"}, "ground_state": {"method": "r²SCAN", "program": "dft", "energy_above_hull_meV_per_atom": 0, "magnetic_order": "none"}, "notes_on_the_results": {"notes": ["The zone's boundary is listed only where a wave doubles the cell. The softest mode there has 96% of its kinetic energy on Ga, and moves the atoms mostly along b. Ga moves furthest.", "The spectrum has no gap wider than 6 cm⁻¹.", "The remaining notes are on the crystal's structure and ground state.", "Learned potentials relaxed some other structures of this formula and put them higher, and DFT didn't calculate them, so one may still be lower."]}, "run_times": {"this_property": ["r²SCAN single point, 58 runs: from 19 s (6 atoms, 1,024 k-points) to 1.9 min (24 atoms, 256 k-points) on 16 vCPUs, summing to 60 min.", "phonopy, phonon spectrum and thermal properties from given force constants (6 atoms): 2 s on 4 vCPUs (AMD EPYC).", "phonopy, phonon density of states from given force constants (6 atoms): 2 s on 4 vCPUs (AMD EPYC).", "phonopy, phonon dispersion from given force constants (6 atoms): 2 s on 4 vCPUs (AMD EPYC).", "Together these used 16 vCPU-hours."]}}